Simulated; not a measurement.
{"formula": "Mn2PaF11", "space_group": "C2/c", "property": "Bader charges", "method": {"name": "r²SCAN+U (U = 1.7 eV on Mn), with Bader's analysis of the density", "program": "our DFT code", "known_error": "In our tests on over 100 crystals, our DFT code's and VASP's mean charges of an element differed by 0.01 e in the median, and by about 0.3 e at most, in perchlorates, where our DFT code's match a calculation with all the electrons."}, "notes": ["Sites are numbered by element in the order of the structure's list, and are given only where an element's atoms differ by 0.05 e or more.", "A Bader charge is not an oxidation state: in a salt it's usually smaller, and in an alloy it also counts how the atoms share the space.", "Our own script averages the atoms' charges, and gives any maximum of the density on a bond between two like atoms of a non-metal or metalloid to those atoms.", "The values leave out spin–orbit coupling.", "The remaining notes are on the crystal's structure and ground state.", "Few compounds of Pa have been made, so a missing competing phase is likelier than usual.", "In our tests on five chlorides and bromides, the gap in r²SCAN with a U was up to 1.5 eV too narrow. We have tested no fluoride, whose gap may be several eV too narrow.", "r²SCAN+U can choose the wrong magnetic order, or give one to a crystal that really has none."], "structure": {"cell": {"a": 13.517, "b": 8.5, "c": 8.535, "beta": 127.93}, "sites": [["Mn", "8f", 0.2487, 0.0922, 0.1569], ["Pa", "4e", 0, 0.253, 0.25], ["F", "4c", 0.25, 0.25, 0], ["F", "8f", 0.1106, 0.308, 0.5653], ["F", "8f", 0.1127, 0.0459, 0.4139], ["F", "8f", 0.117, 0.1997, 0.1516], ["F", "8f", 0.1159, 0.4669, 0.3101], ["F", "8f", 0.2442, 0.0515, 0.7946]], "relaxed_in": "r²SCAN+U (U = 1.7 eV on Mn)", "starting_structure": "a calculated one from the Alexandria database"}, "values": {"mean_charges_e": {"Mn": 2.07, "Pa": 3.35, "F": -0.68}, "charges_of_unlike_sites_e": {"F1": -0.7, "F2": -0.7, "F3": -0.7, "F4": -0.7, "F5": -0.7, "F6": -0.58}, "mean_basin_volumes_Å3": {"Mn": 7.8, "Pa": 14.6, "F": 13.8}}, "ground_state": {"method": "r²SCAN+U", "program": "our DFT code", "energy_above_hull_meV_per_atom": 76, "magnetic_order": "antiferromagnetic"}, "notes_on_the_results": {"notes": ["The basins leave out 6% of the cell, where the density is under 0.001 electrons per bohr³."]}, "run_times": {"this_property": ["Our DFT code, r²SCAN+U single point with Bader charges (28 atoms, 105 k-points, spin-polarised): 98 s on 16 vCPUs (Intel Xeon)."]}}